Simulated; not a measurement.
{"formula": "Mg2GeO4", "space_group": "Fd-3m", "property": "lattice thermal conductivity", "of": {"temperature_K": 600}, "method": {"name": "the phonons' Boltzmann equation with three-phonon, four-phonon and isotope scattering, and wave-like tunnelling between branches, on forces from r²SCAN", "program": "The DFT code, phono3py 4.13 and FourPhonon 1.3, with our own scripts for the force constants", "known_error": "In our test of r²SCAN near 300 K on 44 crystals that are bonded in three dimensions, it lay typically 13% above single crystals' measured values and 50% above polycrystals', and one in ten was off by a factor of 2."}, "notes": ["The crystal is taken as perfectly ordered, and any mixing of its elements on one kind of site, as in a solid solution, would usually lower the conductivity, and greatly if their masses differ widely.", "The conductivity is a mean over directions, for the perfect lattice as it is at 0 K, whether or not that survives to this temperature.", "The force constants were fitted to the forces in 44 randomly displaced supercells, with Born charges found by perturbation theory with r²SCAN.", "The strongest bonds set the cubic forces' share, which says little of a loosely held atom.", "The carriers' medians are weighted by the heat that each mode carries, and that of the free path needn't be the product of the other two. These medians follow whichever modes still carry the heat, so more scattering can raise them.", "Branches are counted from the lowest at each wavevector.", "The phonons' mesh has 729 wavevectors, and a listed mode's share of the heat is that of all its equivalent wavevectors together. The modes nearest Γ also stand for the longer waves that the mesh misses, so their shares, and those of the lowest frequencies, depend on the mesh.", "Tunnelling between branches is in the conductivity, and is left out of the shares of the heat and of the medians. Tunnelling isn't calculated again for any figure in grains, with one isotope or without four-phonon scattering.", "The grains' walls are taken to scatter every phonon.", "Wavevectors q are in the reciprocal axes of the conventional cell.", "The remaining notes are on the crystal's structure and ground state.", "The measured crystal that matches it was made under high pressure, and may be only metastable at normal pressure.", "The gap in r²SCAN is typically 20 to 30% too narrow, by our tests."], "caution": "The crystal's structure or ground state is in some doubt; see the notes after the results.", "structure": {"origin_choice": 2, "cell": {"a": 8.248}, "sites": [["Mg", "16c", 0, 0, 0], ["Ge", "8b", 0.375, 0.375, 0.375], ["O", "32e", 0.2502, 0.2502, 0.2502]], "relaxed_in": "r²SCAN", "starting_structure": "a measured one from the Crystallography Open Database"}, "values": {"conductivity_W_per_m_K": 15, "isotopically_pure_conductivity_W_per_m_K": 15, "conductivity_in_100_nm_grains_W_per_m_K": 9.9, "lattice_thermal_diffusivity_mm2_per_s": 4.0, "isochoric_heat_capacity_MJ_per_m3_K": 3.75, "heat_carriers": {"median_free_path_nm": 39, "median_speed_km_per_s": 4.7, "median_lifetime_ps": 7.5, "percent_of_heat_capacity_that_carries_half_the_heat": 0.84}, "frequency_below_which_heat_is_carried_cm-1": {"50%": 107, "90%": 300}, "percent_of_heat_by_frequency_cm-1": {"0 to 50": 16, "50 to 100": 29, "100 to 150": 22, "150 to 200": 14, "200 to 250": 4, "250 to 300": 5, "300 to 350": 4, "350 to 400": 2, "over 400": 4}, "percent_of_heat_by_branch": {"1": 22, "2": 33, "3": 23, "4": 2, "5": 1, "6": 1, "7 to 42": 18}, "modes_that_carry_the_most_heat": [{"branch": 3, "at": "q = (1/9, 1/9, 1/9)", "equivalent_wavevectors": 8, "frequency_cm-1": 69, "speed_km_per_s": 8.7, "lifetime_ps": 30, "percent_of_heat": 9.2}, {"branch": 1, "at": "q = (2/9, 0, 0)", "equivalent_wavevectors": 6, "frequency_cm-1": 48, "speed_km_per_s": 5.2, "lifetime_ps": 67, "percent_of_heat": 5.2}, {"branch": 2, "at": "q = (2/9, 0, 0)", "equivalent_wavevectors": 6, "frequency_cm-1": 48, "speed_km_per_s": 5.2, "lifetime_ps": 67, "percent_of_heat": 5.2}, {"branch": 2, "at": "q = (2/9, 2/9, 0)", "equivalent_wavevectors": 12, "frequency_cm-1": 67, "speed_km_per_s": 5.2, "lifetime_ps": 34, "percent_of_heat": 4.4}, {"branch": 2, "at": "q = (1/3, 1/9, 1/9)", "equivalent_wavevectors": 24, "frequency_cm-1": 75, "speed_km_per_s": 4.8, "lifetime_ps": 20, "percent_of_heat": 4.0}, {"branch": 2, "at": "q = (1/9, 1/9, 1/9)", "equivalent_wavevectors": 8, "frequency_cm-1": 37, "speed_km_per_s": 4.7, "lifetime_ps": 32, "percent_of_heat": 2.9}, {"branch": 1, "at": "q = (1/9, 1/9, 1/9)", "equivalent_wavevectors": 8, "frequency_cm-1": 37, "speed_km_per_s": 4.7, "lifetime_ps": 32, "percent_of_heat": 2.9}, {"branch": 3, "at": "q = (1/3, 1/9, 1/9)", "equivalent_wavevectors": 24, "frequency_cm-1": 124, "speed_km_per_s": 7.9, "lifetime_ps": 4.7, "percent_of_heat": 2.5}], "heat_capacity_weighted_anharmonic_linewidth_percent_of_frequency": 1.9, "cubic_forces_at_classical_thermal_displacements_percent_of_harmonic": 21, "four_phonon_percent_of_heat_carrying_phonons_scattering": 6, "tunnelling_percent_of_conductivity": 6}, "ground_state": {"method": "r²SCAN", "program": "dft", "energy_above_hull_meV_per_atom": 0, "magnetic_order": "none"}, "notes_on_the_results": {"notes": ["The conductivity would be 6% higher without four-phonon scattering, and unchanged in the relaxation-time approximation.", "Our own correction for the longest sound waves, which phono3py's mesh samples poorly, gives 13% of the conductivity.", "A separate calculation of its harmonic spectrum, by frozen waves, found no imaginary mode at its own wavevectors.", "The remaining notes are on the crystal's structure and ground state.", "Learned potentials relaxed some other structures of this formula and put them higher, and DFT didn't calculate them, so one may still be lower."]}, "run_times": {"this_property": ["Drawing of randomly displaced supercells: 1 s on 4 vCPUs (AMD EPYC).", "r²SCAN single point, 10 runs (42 atoms): from 25 s to 39 s (both of those: 12 k-points) on 4 vCPUs (Intel Xeon), summing to 5.8 min.", "r²SCAN single point, 38 runs: from 10 s (56 atoms, 9 k-points) to 26 s (70 atoms, 9 k-points) on 16 vCPUs, summing to 11 min.", "r²SCAN DFPT permittivity and Born charges with their ground state (14 atoms, 4×4×4 k-mesh, 4×4×4 k-mesh for the field's response in a reduced basis): 2.4 min on 4 vCPUs (Intel Xeon).", "phono3py and FourPhonon, phonon Boltzmann transport with three-phonon scattering and randomly sampled four-phonon processes, after a fit of force constants to given forces (14 atoms, 729 three-phonon q-points): 90 s on 16 vCPUs (AMD EPYC).", "Together these used 3.8 vCPU-hours."]}}